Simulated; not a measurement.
{"formula": "KBa2ReO6", "space_group": "P2_1/c", "property": "spin–orbit splittings at the band edges", "method": {"name": "r²SCAN with spin–orbit coupling", "program": "dft", "known_error": "In our tests on 11 semiconductors with no atom heavier than tellurium, r²SCAN's split-off energies were typically 5% under the measured ones (in Carrier and Wei, arXiv:cond-mat/0403409), while its gaps are usually too narrow, and its spin splittings have had only one test against measurement (Sakano et al., arXiv:1205.3005)."}, "notes": ["The bands, and so the gap, were made self-consistent with spin–orbit coupling, with no atom moved.", "The crystal has an inversion, which with time reversal keeps every level twofold, so no band's spins are split.", "Coordinates of k are in the reciprocal axes of the conventional cell.", "The remaining notes are on the crystal's structure and ground state.", "The gap in r²SCAN is typically 20 to 30% too narrow, by our tests."], "values": {"r²SCAN_gap_without_the_coupling_eV": 2.54, "r²SCAN_gap_with_the_coupling_eV": 2.48, "valence_top_at": "near k = (0.06, 0.47, 0.28)", "conduction_bottom_at": "Γ", "valence_spin_splitting_meV": 0, "valence_spin_splitting_coefficient_α_eV_Å": 0, "conduction_spin_splitting_meV": 0, "conduction_spin_splitting_coefficient_α_eV_Å": 0}, "structure": {"cell": {"a": 6.038, "b": 6.267, "c": 10.525, "beta": 125.02}, "sites": [["K", "2a", 0, 0, 0], ["Ba", "4e", 0.2365, 0.0474, 0.7469], ["Re", "2d", 0.5, 0, 0.5], ["O", "4e", 0.2099, 0.1667, 0.4637], ["O", "4e", 0.2853, 0.747, 0.9459], ["O", "4e", 0.3767, 0.0369, 0.2919]], "relaxed_in": "r²SCAN", "starting_structure": "a calculated one from the Alexandria database"}, "ground_state": {"method": "r²SCAN", "program": "dft", "energy_above_hull_meV_per_atom": 0, "magnetic_order": "none"}, "notes_on_the_results": {"notes": ["Without the coupling, neither edge is a threefold level that lies clear of the other bands, so no split-off energy is given."]}, "run_times": {"this_property": ["r²SCAN+SOC single point with band energies (20 atoms, 36 k-points, with a search for the band edges over many further k-points): 11 s on 16 vCPUs (AMD EPYC)."]}}